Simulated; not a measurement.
{"formula": "LiTiTe2", "space_group": "P-3m1", "property": "magnetocrystalline anisotropy and orbital moments", "method": {"name": "r²SCAN with spin–orbit coupling, in the projected form, by second variation, summed by tetrahedra", "program": "dft", "known_error": "On 20 ferromagnetic metals in our tests, given their measured structures and orders, it had the measured easy direction for 16 and the anisotropy constant within a factor of two for 10, but another order can reverse its sign. r²SCAN has no unique form for spins that can tilt. On 60 random magnets with small cells, in the DFT code but with smearing, older PAW data and coarser k-meshes, the spin–orbit part in its multicollinear form, which we trust less, differed from the projected form's by a median of 21%, and had the other sign for 6. In the projected form, second variation came within 10% of self-consistent runs for 56 of the 58 of those that had both."}, "notes": ["The anisotropy is for 0 K, and includes the dipolar energy. We haven't tested the orbital moments against measurements.", "The remaining notes are on the crystal's structure and ground state.", "r²SCAN can give a metal moments that are too large, or that the real one lacks, and can choose the wrong order."], "caution": "The crystal's structure or ground state is in some doubt; see the notes after the results.", "structure": {"cell": {"a": 4.002, "c": 6.896}, "sites": [["Li", "1a", 0, 0, 0], ["Ti", "1b", 0, 0, 0.5], ["Te", "2d", "1/3", "2/3", 0.2624]], "relaxed_in": "r²SCAN", "starting_structure": "a calculated one from the Materials Project"}, "values": {"anisotropy_constant_MJ_per_m3": 0.21, "anisotropy_energy_meV_per_magnetic_atom": 0.12, "easy_axis": "c", "direction_is_clear_of_the_k_point_error": true, "spin_magnetisation_T": 0.12, "orbital_moments_μB": {"spins along c": {"Ti": -0.036, "Te": 0.015}, "spins along a": {"Ti": -0.02, "Te": 0.01}}}, "ground_state": {"method": "r²SCAN", "program": "dft", "energy_above_hull_meV_per_atom": 0, "magnetic_order": "ferromagnetic", "kind_of_order_is_decided_in_this_method": false}, "notes_on_the_results": {"notes": ["Spin–orbit coupling is added to the collinear state by second variation. In r²SCAN the spin moments within atomic spheres are Ti 0.93, Te −0.06 μB.", "The easy axis is c. Spins at right angles to it, along a, cost 0.124 meV per magnetic atom more, so K = 0.209 MJ/m³, to within about 0.041 from the k-points and how they are summed.", "In meV per magnetic atom, the energy along a less that along c is made of +0.080 from spin–orbit coupling in second variation with smearing, +0.049 from removing the smearing and −0.004 from the dipolar fields between the atoms (without a sample's shape). Half the change in each element's spin–orbit energy is Li +0.000, Ti +0.062, Te −0.039. That splits what two elements cause together equally between them, and would add up to the first part if second order were exact. Here the shares add up to +0.023, which is far from it, so they are at best a rough guide to which element causes the anisotropy.", "Orbital moments are means over a site's atoms, projected on orthogonalised (Löwdin) atomic orbitals, in second variation, and positive where parallel to the atom's spin.", "The anisotropy field 2|K|/M would be 4.3 T and the hardness 4.20, but no field, magnetic hardness or energy product is given as a value where μ₀M is under 0.2 T.", "The dipolar part is summed over the spin density of the run without spin–orbit coupling. It leaves out each atom's field on itself, taking an atom to be all the points that lie nearest to it.", "In its projected form, r²SCAN sees the spin density only along the direction that is being tested, so a tilt of the spins away from that direction has no exchange field.", "By the DFT code's own check, second variation's spin–orbit part may be off even in sign, through terms of higher order in the coupling or too coarse a k-mesh.", "The finest k-mesh has 3,600 points. The directions' energies are summed on it by tetrahedra, which have no smearing but converge more slowly with the k-mesh. The density, the spin and orbital moments and the elements' shares have a Gaussian smearing of 0.1 eV. The PAW data and the cutoff, of 396 eV, are the defaults of the DFT code.", "The remaining notes are on the crystal's structure and ground state.", "Learned potentials relaxed some other structures of this formula and put them higher, and DFT didn't calculate them, so one may still be lower.", "The magnetic order is undecided, since the lowest states are too close to rank with confidence.", "The Ti ions lie on a symmetry axis and, by a rough count from the net moment, may have their d level partly filled, and no run started from a Jahn–Teller distortion that alternates from ion to ion. So r²SCAN could have missed a gap that needs such a distortion, or an order of the orbitals or charges."]}, "run_times": {"this_property": ["r²SCAN single point (4 atoms, 450 k-points, spin-polarised): 8 s on 4 vCPUs (Intel Xeon).", "NumPy and SciPy, dipolar sum over the spin density: 1 s on 4 vCPUs (Intel Xeon).", "r²SCAN single point with force-theorem magnetic anisotropy, continued from the converged state (4 atoms, 450 k-points, 3,600-point k-mesh for the non-self-consistent bands, spin-polarised): 48 s on 4 vCPUs (Intel Xeon).", "Together these used 3.8 vCPU-minutes."]}}